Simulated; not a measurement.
{"formula": "Ca2MgH6", "space_group": "P-3m1", "property": "band gap", "method": {"name": "HSE06, without phonons or spin–orbit coupling, but for the values that name the coupling", "program": "dft", "known_error": "In our tests on 150 semiconductors to which it gave 1 to 4 eV, HSE06 missed the measured gap by 0.3 eV on average, and was up to about 1 eV too narrow in ionic ones."}, "notes": ["HSE06's band edges were sought on its k-mesh, at points where the ground state's bands lie at or near their edges, and where its own levels pointed to a narrower gap. So a place that symmetry doesn't fix is usually taken from those bands, and is only rough.", "Coordinates of k are in the reciprocal axes of the conventional cell."], "structure": {"cell": {"a": 5.281, "c": 3.854}, "sites": [["Ca", "2d", "1/3", "2/3", 0.2606], ["Mg", "1a", 0, 0, 0], ["H", "6i", 0.1826, 0.8174, 0.7582]], "relaxed_in": "r²SCAN", "starting_structure": "a calculated one from the Alexandria database"}, "values": {"band_gap_eV": 2.93, "gap_type": "indirect", "valence_top_at": "K", "conduction_bottom_at": "near k = (0, 0.49, 0.34)", "least_direct_gap_eV": 3.64, "least_direct_gap_at": "K", "band_gap_with_spin_orbit_eV": 2.93}, "ground_state": {"method": "r²SCAN", "program": "dft", "energy_above_hull_meV_per_atom": 42, "band_gap_eV": 2.49, "magnetic_order": "none"}, "notes_on_the_results": {"notes": ["Spin–orbit coupling doesn't change the gap in r²SCAN on this structure, and so is taken not to change HSE06's."]}, "run_times": {"this_property": ["HSE06 single point with band energies (9 atoms, 150 k-points, bands at 4 k-points): 11 s on 16 vCPUs (Intel Xeon).", "r²SCAN+SOC single point with band energies (9 atoms, 150 k-points, with a search for the band edges over many further k-points): 6 s on 16 vCPUs (Intel Xeon).", "Together these used 4.5 vCPU-minutes.", "Of these, the runs added for a study of the band edges with spin–orbit coupling (methods run: r²SCAN+SOC) used 96 vCPU-seconds.", "A calculation may also rest on runs that weren't added for it."]}}